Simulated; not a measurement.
{"formula": "BiScO4", "space_group": "Cmmm", "property": "point defect", "of": {"defect": "Zr on Sc's site"}, "method": {"name": "r²SCAN supercell at one k-point, searched from several starting structures in PBEsol, relaxed in VASP, given its energies by single points in our DFT code, corrected for its size, and set against HSE06's band edges", "program": "VASP 6.6.1 for the supercells' structures, with our DFT code for their energies, our DFT code for the band edges and the permittivity, and pydefect 0.10.1 for the correction", "known_error": "Twenty donors' levels were 0.15 eV from measured ones on average, but the seven deeper than 0.1 eV were 0.4 off and the worst 1.4; formation energies were 0.5 eV off for Schottky and Frenkel pairs, nearly all in halides, and a like calculation of neutral oxygen vacancies was 0.8 eV off. All those tests but the oxygen vacancies' had VASP's energies for the supercells, and not our DFT code's. The cells weren't relaxed again in our DFT code, which would usually change the energies only slightly."}, "notes": ["Charges from +1 to −1 were calculated, in a supercell of 72 atoms whose images lie 9.7 Å apart. There, at one mean-value k-point, away from Γ, VASP relaxed ten defect structures with PBEsol, and then, with r²SCAN, the best at each charge that the defect held. A relaxation stops, often at its first step in the second functional, once it is predicted to gain under 4 meV more in the first or 8 meV in the second, and that gain is counted. One that runs out of steps may have up to 50 meV left. The size correction (after Kumagai and Oba) uses a static permittivity of 16.5 to 17.6 by axis.", "Only the nearest neighbours are listed, so longer bonds may be left out."], "caution": "Some of these results are doubtful; see the notes after them.", "values": {"host_band_gap_eV": 1.75, "stable_charges": [1, 0], "further_charges_may_be_stable": true, "transition_levels": [{"charges": "+1/0", "above_valence_band_eV": 1.74, "below_conduction_band_eV": 0.01, "kind": "shallow donor"}], "formation_energy_with_fermi_level_at_valence_band_top_eV": {"+1": -1.48, "0": 0.26}, "formation_energy_with_fermi_level_in_mid_gap_eV": -0.6, "growth_for_these_energies": {"chemical_potentials_from_elements_at_0_K_eV": {"Zr": -11.23, "Sc": -9.64}, "in_equilibrium_with": ["the phases into which the crystal would decompose, in its place", "solid Sc₂O₃ from the Materials Project", "solid ZrO₂ from the Materials Project"]}}, "structure": {"cell": {"a": 6.735, "b": 6.992, "c": 3.282}, "sites": [["Bi", "2a", 0, 0, 0], ["Sc", "2c", 0.5, 0, 0.5], ["O", "4g", 0.3059, 0, 0], ["O", "4j", 0, 0.1952, 0.5]], "relaxed_in": "r²SCAN", "starting_structure": "a calculated one from the Alexandria database"}, "ground_state": {"method": "r²SCAN", "program": "our DFT code", "energy_above_hull_meV_per_atom": 22, "magnetic_order": "none"}, "notes_on_the_results": {"notes": ["Aligned by the mean electrostatic potential, HSE06's valence-band top lies 0.81 eV below r²SCAN's, and its conduction-band bottom 0.26 eV above r²SCAN's, whose gap is 0.67 eV with the supercell's settings. These values leave out spin–orbit coupling, which widens the ground state's gap by 0.04 eV. Unless it is said below, a deep level stays put while those edges move, so its depth changes by that edge's shift.", "The formation energies and levels are from single points in our DFT code with r²SCAN, at the same k-point, on the structures that VASP relaxed: the perfect cell's and the defect's at a charge of +1. The elements' energies are our DFT code's too, as the chemical potentials are. The structures, the spins, the orbitals that decide which states count and the band masses are VASP's. So are r²SCAN's own gap and band edges above.", "The level (+1/0) is shallow: no deeper state of its electron was found by a search that began in PBEsol, and a hydrogen-like model with a calculated band mass of 0.26 free-electron masses binds it by roughly 0.013 eV.", "At a charge of +1, it has 6 O at 2.08 to 2.12 Å, where Sc had 6 O at 2.10 to 2.13 Å.", "By these energies the crystal can't form from O₂ at 1000 K and 1 bar (−1.10 eV for O), so, of the growths that its competing phases allow, the one that needs the least of that gas is taken, whether or not it is the best. These energies put the crystal 20 meV per atom above its competing phases of other formulas, which is within the functional's error, so it is taken as level with them, which narrows the chemical potentials' range or fixes them.", "Where Zr has a partly filled d or f shell, its levels are less sure, since r²SCAN misplaces such a shell. At a charge of −1 the extra electrons spread widely from each of the search's usual starting structures that settled in PBEsol, whose conduction band lies too low. So four distorted starting structures were relaxed again at a k-point where that band lies 0.56 eV higher. None gave a settled structure with those electrons localised in the gap. A DX centre isn't ruled out.", "With the Fermi level less than 1.48 eV above the valence-band top its energy is below zero, so it would form until it had pushed the Fermi level back.", "The remaining notes are on the crystal's structure and ground state.", "At its size, the gap in r²SCAN is typically 20 to 40% too narrow, by our tests, and can be under half the real one."]}, "run_times": {"this_property": ["Our DFT code, r²SCAN single point, 3 runs: from 5 s (6 atoms, 128 k-points) to 28 s (72 atoms, 1 k-point, charged cell) on 4 vCPUs, summing to 53 s.", "Our DFT code, HSE06 single point with band energies (6 atoms, 216 k-points, bands at 1 k-point): 31 s on 16 vCPUs (AMD EPYC).", "Our DFT code, r²SCAN single point with band energies (6 atoms, 216 k-points, bands at 4 k-points): 6 s on 4 vCPUs (AMD EPYC).", "Our DFT code, r²SCAN DFPT Γ-point phonons, permittivity and Born charges with their ground state (6 atoms, 512 k-points, further k-points of its own for the field's response): 42 s on 16 vCPUs (AMD EPYC).", "pydefect, finite-size charge corrections, 13 runs: 2 to 3 s each on 4 vCPUs (AMD EPYC), summing to 29 s.", "Its runs, timed or not, include those on the perfect crystal, and any on an element, but not those behind its hull of competing phases."]}}